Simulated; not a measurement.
{"formula": "ZnZrN2", "space_group": "P3m1", "property": "point defect", "of": {"defect": "Al on Zn's site"}, "method": {"name": "r²SCAN supercell at one k-point, searched from several starting structures in PBEsol, corrected for its size, and set against HSE06's band edges", "program": "VASP 6.6.1, with our DFT code for the band edges and the permittivity, and pydefect 0.10.1 for the correction", "known_error": "Twenty donors' levels were 0.15 eV from measured ones on average, but the seven deeper than 0.1 eV were 0.4 off and the worst 1.4; formation energies were 0.5 eV off for Schottky and Frenkel pairs, nearly all in halides, and a like calculation of neutral oxygen vacancies was 0.8 eV off."}, "notes": ["Charges from +1 to −1 were calculated, in a supercell of 72 atoms whose images lie 9.8 Å apart. There, at one mean-value k-point, away from Γ, VASP relaxed ten defect structures with PBEsol, and then, with r²SCAN, the best at each charge that the defect held. A relaxation stops, often at its first step in the second functional, once it is predicted to gain under 4 meV more in the first or 8 meV in the second, and that gain is counted. One that runs out of steps may have up to 50 meV left. The size correction (after Kumagai and Oba) uses a static permittivity of 14 to 48 by axis.", "The remaining notes are on the crystal's structure and ground state.", "The gap in r²SCAN is typically 20 to 30% too narrow, by our tests."], "caution": "Some of these results are doubtful; see the notes after them.", "values": {"host_band_gap_eV": 3.21, "stable_charges": [1, 0], "transition_levels": [{"charges": "+1/0", "above_valence_band_eV": 3.19, "below_conduction_band_eV": 0.02, "kind": "shallow donor"}], "formation_energy_with_fermi_level_at_valence_band_top_eV": {"+1": -1.03, "0": 2.16}, "formation_energy_with_fermi_level_in_mid_gap_eV": 0.58, "growth_for_these_energies": {"chemical_potentials_from_elements_at_0_K_eV": {"Al": -2.85, "Zn": 0.0}, "in_equilibrium_with": ["elemental Zn", "solid Zr₃N₄ from the Materials Project", "solid AlN from the Materials Project"]}}, "structure": {"cell": {"a": 3.279, "c": 5.274}, "sites": [["Zn", "1a", 0, 0, 0], ["Zr", "1b", "1/3", "2/3", 0.4479], ["N", "1a", 0, 0, 0.6332], ["N", "1c", "2/3", "1/3", 0.1898]], "relaxed_in": "r²SCAN", "starting_structure": "a calculated one from the Materials Project"}, "ground_state": {"method": "r²SCAN", "program": "our DFT code", "energy_above_hull_meV_per_atom": 0, "magnetic_order": "none"}, "notes_on_the_results": {"notes": ["Aligned by the mean electrostatic potential, HSE06's valence-band top lies 0.52 eV below r²SCAN's, and its conduction-band bottom 0.21 eV above r²SCAN's, whose gap is 2.48 eV with the supercell's settings. Unless it is said below, a deep level stays put while those edges move, so its depth changes by that edge's shift.", "The level (+1/0) is shallow: no deeper state of its electron was found by a search that began in PBEsol, and a hydrogen-like model with a calculated band mass of 1.2 free-electron masses binds it by roughly 0.016 eV.", "At a charge of +1, it has 4 N at 1.85 to 1.97 Å, where Zn had 4 N at 1.93 to 2.14 Å.", "By these energies the crystal can't form from N₂ at 1000 K and 1 bar (−1.03 eV for N), so the growth that needs the least of that gas is taken, whether or not it is the best.", "At a charge of −1 the extra electrons spread widely from each of the search's usual starting structures that settled in PBEsol, whose conduction band lies too low. So four distorted starting structures were relaxed again at a k-point where that band lies 0.21 eV higher. None gave a settled structure with those electrons localised in the gap. A DX centre isn't ruled out.", "With the Fermi level less than 1.03 eV above the valence-band top its energy is below zero, so it would form until it had pushed the Fermi level back.", "Only the nearest neighbours are listed, so longer bonds may be left out. HSE06 often makes so wide a gap too narrow, by a few tenths of an eV or, in the widest, by over 2 eV, so levels may lie further from one edge or both than is given, and one just inside the true gap may be missed. The edges' error also passes into the formation energies of charged states, and of those with a shallow or localised carrier."]}, "run_times": {"this_property": ["Our DFT code, r²SCAN single point (4 atoms, 240 k-points): 5 s on 4 vCPUs (AMD EPYC).", "Our DFT code, HSE06 single point with band energies, 2 runs (4 atoms, 240 k-points): 15 s (bands at 1 k-point) and 16 s (bands at 2 k-points) on 16 vCPUs (AMD EPYC).", "Our DFT code, r²SCAN single point with band energies (4 atoms, 450 k-points, bands at 4 k-points): 5 s on 4 vCPUs (AMD EPYC).", "Our DFT code, r²SCAN DFPT Γ-point phonons, permittivity and Born charges with their ground state (4 atoms, 240 k-points, further k-points of its own for the field's response): 20 s on 4 vCPUs (AMD EPYC).", "pydefect, finite-size charge corrections, 13 runs: 2 to 4 s each on 4 vCPUs (AMD EPYC), summing to 40 s.", "Its runs, timed or not, include those on the perfect crystal, and any on an element, but not those behind its hull of competing phases."]}}